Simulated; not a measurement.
{"series": "recombinative desorption, as the site changes (reaction: Cl* + H* → HCl(g); crystal: Si; face: (001)-2×1 with rebonded SB steps; cover of the other sites: H; site's atoms: Ge and Ge)", "what_changes": "the site", "about": "These values are gathered from the members' own records, and the series may have further members that aren't given here. A pair of members is compared in the methods that have both. The methods disagree on it if two put it in opposite orders, each by more than any stated margin, and it's otherwise too close to tell if one is within that margin. Signs are counted likewise. A percentage is null where the mean size is within the margin. Agreement between methods doesn't show that they're right.", "quantities": [{"quantity": "the reaction energy, in eV", "methods_and_checks": [{"for": ["at the two atoms of the upper terrace's last dimer (Ge–Cl and Ge–H)"], "about": "Plane-wave PAW DFT on slabs in the DFT code, with no zero-point terms. A learned potential proposed the structures, r²SCAN+rVV10 converged them, and any other method is a single point on those. This sort of step missed our check against measurements. Against 6 measured barriers to the desorption of H₂ from Si, Ge and diamond, and of HCl and HBr from Ge, with zero-point terms added and the lowest of our mechanisms for each, r²SCAN+rVV10 was off by 0.33 eV on average (15% of their mean size), and too high in 4. On the same structures the error was 0.34 eV (15%) in HSE06-D3(BJ), 0.43 eV (19%) in rev-vdW-DF2, 0.49 eV (21%) in RPBE. Of 8 differences over 0.3 eV between those cases, r²SCAN+rVV10 had the right sign in 8, and was off by 0.63 eV (39%) on average. Most of the references rest on desorption peaks with an assumed prefactor, and are uncertain by about 15%. The largest misses, on diamond, are each for one mechanism. RPBE has no dispersion term, so can put a state that dispersion binds, as it does a large adsorbed molecule, far too high. The methods' agreement is therefore also counted without it. A value “on a cluster” is a hybrid's on the slab, corrected to the named method on a cluster that is cut from it, and so isn't independent of that hybrid's."}, {"for": ["at two neighbouring rebonded atoms at a step's foot (Ge–Cl and Ge–H)"], "about": "Plane-wave PAW DFT on slabs in the DFT code, with no zero-point terms. A learned potential proposed the structures, r²SCAN+rVV10 converged them, and any other method is a single point on those. This sort of step missed our check against measurements. Against 6 measured barriers to the desorption of H₂ from Si, Ge and diamond, and of HCl and HBr from Ge, with zero-point terms added and the lowest of our mechanisms for each, r²SCAN+rVV10 was off by 0.33 eV on average (15% of their mean size), and too high in 4. On the same structures the error was 0.34 eV (15%) in HSE06-D3(BJ), 0.43 eV (19%) in rev-vdW-DF2, 0.49 eV (21%) in RPBE. Of 8 differences over 0.3 eV between those cases, r²SCAN+rVV10 had the right sign in 8, and was off by 0.63 eV (39%) on average. Most of the references rest on desorption peaks with an assumed prefactor, and are uncertain by about 15%. The largest misses, on diamond, are each for one mechanism. RPBE has no dispersion term, so can put a state that dispersion binds, as it does a large adsorbed molecule, far too high. The methods' agreement is therefore also counted without it."}], "members": [{"member": "at the two atoms of the upper terrace's last dimer (Ge–Cl and Ge–H)", "r²SCAN+rVV10": 2.18, "CCSD(T) on a cluster": 2.08, "HSE06-D3(BJ)": 2.15, "rev-vdW-DF2": 1.85, "RPBE": 1.58, "ωB97M-V on a cluster": 2.25}, {"member": "at two neighbouring rebonded atoms at a step's foot (Ge–Cl and Ge–H)", "r²SCAN+rVV10": 2.38, "HSE06-D3(BJ)": 2.4, "rev-vdW-DF2": 2.23, "RPBE": 1.91}], "agreement": {"margin": 0.03, "all methods but CCSD(T) on a cluster and RPBE and ωB97M-V on a cluster": {"on_each_member's_sign": {"agree": 2, "disagree": 0}, "on_each_pair's_order": {"agree": 1, "disagree": 0}}, "all methods": {"on_each_member's_sign": {"agree": 2, "disagree": 0}, "on_each_pair's_order": {"agree": 1, "disagree": 0}}, "HSE06-D3(BJ) against r²SCAN+rVV10": {"on_each_member's_sign": {"agree": 2, "disagree": 0}, "on_each_pair's_order": {"agree": 1, "disagree": 0}, "mean_difference": -0.005, "mean_absolute_difference_as_percent_of_the_mean_size": 1.1, "mean_absolute_difference_in_changes_between_members_as_percent_of_their_mean_size": 25.0}, "rev-vdW-DF2 against r²SCAN+rVV10": {"on_each_member's_sign": {"agree": 2, "disagree": 0}, "on_each_pair's_order": {"agree": 1, "disagree": 0}, "mean_difference": -0.24, "mean_absolute_difference_as_percent_of_the_mean_size": 10.5, "mean_absolute_difference_in_changes_between_members_as_percent_of_their_mean_size": 90.0}, "RPBE against r²SCAN+rVV10": {"on_each_member's_sign": {"agree": 2, "disagree": 0}, "on_each_pair's_order": {"agree": 1, "disagree": 0}, "mean_difference": -0.535, "mean_absolute_difference_as_percent_of_the_mean_size": 23.5, "mean_absolute_difference_in_changes_between_members_as_percent_of_their_mean_size": 65.0}}}]}